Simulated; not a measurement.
{"formula": "Cu4Zr7S16", "space_group": "R3m", "property": "point defect", "of": {"defect": "Cu on Zr's site", "site": ["Zr", "9b", 0.1676, 0.8324, 0.8931]}, "method": {"name": "r²SCAN supercell at one k-point, searched from several starting structures in PBEsol, corrected for its size, and set against HSE06's band edges", "program": "VASP 6.6.1, with our DFT code for the band edges and the permittivity, and pydefect 0.10.1 for the correction"}, "notes": ["Charges from −1 to −3 were calculated, in a supercell of 81 atoms whose images lie 12.7 Å apart. There, at one mean-value k-point, away from Γ, VASP relaxed 13 defect structures with PBEsol, and then, with r²SCAN, the best at each charge that the defect held. A relaxation stops, often at its first step in the second functional, once it is predicted to gain under 4 meV more in the first or 8 meV in the second, and that gain is counted. One that runs out of steps may have up to 50 meV left. The size correction (after Kumagai and Oba) uses a static permittivity of 18 to 30 by axis, from our DFT code's perturbation theory with r²SCAN. That functional gives this crystal a direct gap of only 0.46 eV, so the permittivity is a rough one, from a coarse k-mesh that avoids the points of high symmetry. Of three sites it is on the one that is lowest at a charge of −3, by 0.05 and 0.14 eV in PBEsol. Its other charges were started only there, and on another site its levels may differ.", "Each charge's spin was chosen at a k-point that splits degenerate levels, and in PBEsol unless another came close there, so a higher one may be the true one. Only the nearest neighbours are listed, so longer bonds may be left out.", "The remaining notes are on the crystal's structure and ground state.", "r²SCAN puts Cu's and Ag's filled d levels too high, so such a compound's gap is typically 0.6 to 1.1 eV too narrow, and can close."], "caution": "Some of these results are doubtful; see the notes after them.", "structure": {"cell": {"a": 7.424, "c": 35.788}, "sites": [["Cu", "3a", 0, 0, 0], ["Cu", "3a", 0, 0, 0.119], ["Cu", "3a", 0, 0, 0.2866], ["Cu", "3a", 0, 0, 0.6202], ["Zr", "3a", 0, 0, 0.8099], ["Zr", "9b", 0.1616, 0.8384, 0.3891], ["Zr", "9b", 0.1676, 0.8324, 0.8931], ["S", "3a", 0, 0, 0.1845], ["S", "3a", 0, 0, 0.4304], ["S", "3a", 0, 0, 0.6838], ["S", "3a", 0, 0, 0.9341], ["S", "9b", 0.1612, 0.8388, 0.7658], ["S", "9b", 0.1678, 0.8322, 0.2642], ["S", "9b", 0.1694, 0.8306, 0.0176], ["S", "9b", 0.1743, 0.8257, 0.5178]], "relaxed_in": "r²SCAN", "starting_structure": "a guess, made by putting other elements into another crystal's structure, and relaxing or resizing it with learned potentials"}, "values": {"host_band_gap_eV": 1.09, "stable_charges": [0, -1, -2], "further_charges_may_be_stable": true, "transition_levels": [{"charges": "0/-1", "above_valence_band_eV": null, "below_conduction_band_eV": null}, {"charges": "-1/-2", "above_valence_band_eV": 0.84, "below_conduction_band_eV": 0.25}], "formation_energy_with_fermi_level_at_valence_band_top_eV": {"0": null, "-1": 2.11, "-2": 2.96, "-3": 4.06}, "formation_energy_with_fermi_level_in_mid_gap_eV": 1.57, "growth_for_these_energies": {"favours_the_defect": "most", "chemical_potentials_from_elements_at_0_K_eV": {"Cu": -0.29, "Zr": -4.85}, "in_equilibrium_with": ["solid CuS from the Materials Project", "solid ZrS₃ from the Materials Project"]}, "opposite_growth": {"chemical_potentials_from_elements_at_0_K_eV": {"Cu": -0.01, "Zr": -3.76}, "in_equilibrium_with": ["solid CuZr₄S₈ from the Materials Project", "solid CuZr₂S₄ from the Materials Project"], "adds_to_formation_energy_eV": 0.81}, "unpaired_electrons": {"-1": 2, "-2": 1}, "capture_of_a_carrier": {"charge_before": -2, "captures": "hole", "zero_phonon_line_eV": 0.84, "relaxation_energy_eV": 0.27, "mean_phonon_energy_meV": 12, "huang_rhys_factor": 21.7, "classical_barrier_to_nonradiative_capture_eV": 0.32, "emission_peak_if_radiative_eV": 0.58, "emission_width_at_300_K_eV": 0.28}}, "ground_state": {"method": "r²SCAN", "program": "our DFT code", "energy_above_hull_meV_per_atom": 0, "magnetic_order": "none"}, "notes_on_the_results": {"notes": ["Aligned by the mean electrostatic potential, HSE06's valence-band top lies 0.50 eV below r²SCAN's, and its conduction-band bottom 0.13 eV above r²SCAN's, whose gap is 0.46 eV with the supercell's settings. Unless it is said below, a deep level stays put while those edges move, so its depth changes by that edge's shift.", "The level (0/−1) isn't given: a further hole may well be held like the one before it, but this method can't show how deeply. It isn't known whether the defect can turn positive.", "At a charge of −2, with one unpaired electron and 36% of the atoms' spin on one Cu, it has 5 S at 2.42 to 2.48 Å and 1 Cu at 3.20 Å, where Zr had 6 S at 2.53 to 2.61 Å and 1 Cu at 3.03 Å (of which 1 S is now 3.28 Å away), and lies 0.5 Å off the site. At a charge of −1, with two unpaired electrons and 60% of the atoms' spin on two Cu and two S, it has 5 S at 2.42 to 2.48 Å, where Zr had 6 S at 2.53 to 2.61 Å and 1 Cu at 3.03 Å (of which 1 Cu is now 3.55 Å away and 1 S is now 3.17 Å away), and lies 0.3 Å off the site.", "At a charge of −2 the defect can capture a hole from the valence-band top, which frees 0.84 eV. The atoms then move, by 9.8 amu^½ Å in mass-weighted distance, and give 0.27 eV to phonons, so the emission peaks at 0.58 eV. Of that relaxation, 0.06 eV is the correction for the cell's size, mostly for the ions' polarisation beyond it. The motion and its forces are only those within the cell. By the forces that set off that motion, the phonons' mean energy is 12 meV, and so the Huang–Rhys factor is 22. That makes the band 0.13 eV wide at half its height in the cold, and 0.28 eV at 300 K. The two states' parabolas cross 0.32 eV up, which is the classical barrier to capture without light. Any error in HSE06's gap passes into these energies. Stiff modes rule the phonons' mean energy, so the Huang–Rhys factor is a lower bound. In our tests in GaN, this method's emission peaks were 0.15 to 0.9 eV too low.", "Where Cu has a partly filled d or f shell, its levels are less sure, since r²SCAN misplaces such a shell. That near the conduction-band bottom, and at so high a charge, (−1/−2) may not lie in the gap at all, given the error of the correction for the cell's size.", "The closed shell at a charge of −3 didn't come out stable, but may be, since in r²SCAN the size correction and the valence-band top's move to HSE06's come to over two thirds of its level's height.", "These numbers aren't settled, and are only for information. With the Fermi level at the valence-band top, the formation energy came out at 2.09 eV or less at a charge of 0. A bound isn't a run's energy, but that of the next charge with a weakly bound carrier added."], "on_the_method": {"known_error": "This sort of defect wasn't checked systematically, but donors' levels deeper than 0.1 eV were 0.4 eV from measured ones on average, and anion vacancies' 0.6 eV; formation energies were 0.5 eV off for Schottky and Frenkel pairs, nearly all in halides, and a like calculation of neutral oxygen vacancies was 0.8 eV off."}}, "run_times": {"this_property": ["Our DFT code, r²SCAN single point (27 atoms, 25 k-points): 12 s on 4 vCPUs (AMD EPYC).", "Our DFT code, HSE06 single point (27 atoms, 32 k-points): 97 s on 32 vCPUs (Intel Xeon).", "Our DFT code, r²SCAN single point with band energies (27 atoms, 32 k-points, bands at 4 k-points): 12 s on 4 vCPUs (AMD EPYC).", "Our DFT code, r²SCAN DFPT permittivity and Born charges with their ground state (27 atoms, 25 k-points): 15 min on 16 vCPUs (AMD EPYC).", "Our DFT code, r²SCAN DFPT Γ-point phonons with their ground state (27 atoms, 25 k-points): 4.1 h on 16 vCPUs (Intel Xeon).", "pydefect, finite-size charge corrections, 29 runs: 2 to 3 s each on 4 vCPUs, summing to 71 s.", "Its runs, timed or not, include those on the perfect crystal, and any on an element, but not those behind its hull of competing phases."]}}